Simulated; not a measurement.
{"series": "cyclo[C(CC)CCCHCHCH]*, on the clean faces of conductors", "what_changes": "the face", "about": "These values are gathered from the members' own records, and the series may have further members that aren't given here. A pair of members is compared in the methods that have both. The methods disagree on it if two put it in opposite orders, each by more than any stated margin, and it's otherwise too close to tell if one is within that margin. Signs are counted likewise. A percentage is null where the mean size is within the margin. Agreement between methods doesn't show that they're right.", "quantities": [{"quantity": "the energy of 8 CH4(g) → cyclo[C(CC)CCCHCHCH]* + 14.5 H2(g), in eV", "methods_and_checks": ["Plane-wave PAW DFT. rev-vdW-DF2 made the structures and vibrations, from starts that learned potentials proposed, and r²SCAN+rVV10, optB88-vdW and RPBE are single points on those structures. optB88-vdW is close kin to rev-vdW-DF2, so their agreement shows little, and RPBE has no dispersion, so it binds large fragments too weakly. A star marks what is adsorbed. Each fragment is alone in its cell on a clean face, where a film that grows is crowded and rough. Energies are electronic, with no zero-point energy unless they say so. Against 9 binding energies of H, O and small molecules on Ru, Rh and Ir, derived from measurements, the mean absolute error was 0.33 eV (29% of the mean size) in rev-vdW-DF2, 0.49 (43%) in r²SCAN+rVV10, 0.33 (29%) in optB88-vdW and 0.29 (25%) in RPBE. In rev-vdW-DF2, all of them were too strong. RPBE's error is mostly that of NH₃ and two alkanes, which it binds too weakly or not at all. In rev-vdW-DF2, 7 differences between them of over 0.2 eV (0.61 on average) were 25% off, and 100% had the right sign. So rev-vdW-DF2 missed our pass mark (0.2 eV and 25%, with differences under 50% off and 85% right in sign). Trends between faces are barely tested. No measured case had a halogen, a precursor or a large ligand, or was on Mo or a compound."], "members": [{"member": "Mo(321)", "rev-vdW-DF2": 6.71, "r²SCAN+rVV10": 7.75, "optB88-vdW": 6.94, "RPBE": 9.54}, {"member": "Ru(10-15)", "rev-vdW-DF2": 7.7, "r²SCAN+rVV10": 8.68, "optB88-vdW": 7.98, "RPBE": 10.7}], "agreement": {"margin": 0.05, "all methods but RPBE": {"on_each_member's_sign": {"agree": 2, "disagree": 0}, "on_each_pair's_order": {"agree": 1, "disagree": 0}}, "all methods": {"on_each_member's_sign": {"agree": 2, "disagree": 0}, "on_each_pair's_order": {"agree": 1, "disagree": 0}}, "r²SCAN+rVV10 against rev-vdW-DF2": {"on_each_member's_sign": {"agree": 2, "disagree": 0}, "on_each_pair's_order": {"agree": 1, "disagree": 0}, "mean_difference": 1.01, "mean_absolute_difference_as_percent_of_the_mean_size": 14.0, "mean_absolute_difference_in_changes_between_members_as_percent_of_their_mean_size": 6.1}, "optB88-vdW against rev-vdW-DF2": {"on_each_member's_sign": {"agree": 2, "disagree": 0}, "on_each_pair's_order": {"agree": 1, "disagree": 0}, "mean_difference": 0.255, "mean_absolute_difference_as_percent_of_the_mean_size": 3.5, "mean_absolute_difference_in_changes_between_members_as_percent_of_their_mean_size": 5.1}, "RPBE against rev-vdW-DF2": {"on_each_member's_sign": {"agree": 2, "disagree": 0}, "on_each_pair's_order": {"agree": 1, "disagree": 0}, "mean_difference": 2.91, "mean_absolute_difference_as_percent_of_the_mean_size": 40.5, "mean_absolute_difference_in_changes_between_members_as_percent_of_their_mean_size": 17.2}}}]}